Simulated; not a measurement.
{"material": "amorphous In₈₈Sn₇Si₅ oxide", "family": "amorphous oxide semiconductors", "design": {"base": "In", "second": "Si", "second_percent": 5, "third": "Sn", "third_percent": 7, "fourth": null, "fourth_percent": 0}, "nominal_atomic_percent": {"In": 34.38, "O": 60.94, "Si": 1.95, "Sn": 2.73}, "method": "One cell of this glass, which learned potentials quenched from the melt and DFT then relaxed. One cell's values scatter about the glass's. Springs kept the hot anions from pairing. So fast a quench leaves more disorder than a real glass has, and the composition may really crystallise or unmix. VASP then calculated the cells in r²SCAN+rVV10 at one k-point, without spin. A cell counts as relaxed if no force is over 0.15 eV/Å. A learned potential proposes how the ions follow a strain or a field, and directions in which it slides are pinned. That can leave one cell's modulus a fifth too high. The moduli are Voigt's averages, an upper bound. Neighbours are counted within 1.32 times the cation's usual distance to its three nearest anions, and their means are over the cations. The mean bond length averages each kind of bond's median. The formation energy is from the elements' crystals and molecules, whose runs had their own cutoff and k-meshes, with no correction. The electrons' responses are plain r²SCAN's. ε∞ is from our DFT code, by perturbation theory on a 3×3×3 mesh, with the cells as VASP had relaxed them. The ions' part of κ is VASP's, with Born charges from a finite field at one k-point. The spectrum is VASP's, of independent electrons on a 3×3×3 mesh, with the empty bands raised by HSE06's shift. Tauc's line is fitted where α is 30,000 to 200,000 per cm, and no gap is given where it ends well below the cells' lowest transitions. The index is at 633 nm, from our DFT code's ε∞, with that spectrum's dispersion.", "check_against_measurements": {"summary": "Against measurements on dense films and bulk glasses of oxides and oxynitrides, this method's mean error, and its root-mean-square error in a change, were: density 1% low and 5% (45 cases); Young's modulus 18% low and 21% (29 cases); index 1% high and 3% (34 cases); dielectric constant κ 3% low and 37% (76 cases); Tauc gap 13% low and 23% (31 cases, and 1 with no value). Over amorphous materials of all sorts, they were 1% high and 2% for 50 bond lengths, and 1% high and 13% for 53 coordination numbers. No formation energy or thermal conductivity was compared. Those cases had ε∞ from VASP's finite field at one k-point, so the index and κ with our DFT code's ε∞ haven't been compared with measurements.", "properties": {"density": {"bar": "met", "least_change_taken_as_resolved": "12%"}, "Young's modulus": {"bar": "missed, with an error in a change of 21% (23% among films), against a bar of 11% and 64% for predicting no change", "least_change_taken_as_resolved": "26%"}, "refractive index": {"bar": "missed, with an error in a change of 4.1% among films, against a bar of 3.5% and 19% for predicting no change", "least_change_taken_as_resolved": "7%"}, "dielectric constant κ": {"bar": "missed, with an error in a change of 37% (45% among films), against a bar of 15% and 90% for predicting no change", "least_change_taken_as_resolved": "57%"}, "mean bond length": {"bar": "missed, with an error in a change of 2.7% among films, against a bar of 2% and 22% for predicting no change", "least_change_taken_as_resolved": "4%"}, "mean coordination number": {"bar": "missed, with an error in a change of 13% (15% among films), against a bar of 10% and 69% for predicting no change", "least_change_taken_as_resolved": "17%"}}}, "atoms_in_the_cell": {"In": 34, "O": 61, "Si": 2, "Sn": 3}, "density_g_per_cm3": 6.787, "youngs_modulus_gpa": 123.772, "mean_coordination": 5.769, "mean_bond_length_angstrom": 2.152, "formation_energy_ev_per_atom": -1.859, "static_dielectric_constant": 15.705, "refractive_index": 2.175, "bulk_modulus_gpa": 115.022, "shear_modulus_gpa": 46.86, "electronic_dielectric_constant": 4.439, "hse06_gap_between_levels_at_gamma_ev": 2.112, "failures": [], "structure_from_the_learned_potential": {"cubic_cell_side_angstrom": 10.915, "positions_angstrom": {"In": [[7.003, 7.776, 7.784], [6.979, 9.136, 0.239], [7.393, 1.997, 7.259], [1.738, 1.712, 2.611], [6.621, 10.797, 3.411], [6.924, 5.556, 1.508], [4.267, 2.445, 4.746], [1.098, 9.887, 0.411], [1.177, 1.9, 9.594], [3.727, 4.909, 3.002], [1.16, 6.83, 1.11], [4.377, 6.284, 10.505], [1.815, 2.92, 6.551], [9.6, 7.012, 9.859], [0.648, 4.919, 4.108], [1.76, 5.454, 8.851], [2.039, 8.554, 8.591], [9.926, 2.124, 4.838], [4.494, 1.66, 0.99], [9.38, 0.318, 1.234], [9.416, 10.206, 8.962], [7.704, 2.339, 10.307], [9.016, 7.507, 2.641], [5.198, 10.399, 6.491], [8.938, 9.954, 5.655], [0.6, 9.259, 3.368], [4.431, 10.675, 9.285], [4.004, 9.336, 1.403], [2.69, 7.816, 5.468], [10.698, 4.067, 1.315], [9.781, 4.357, 7.469], [4.31, 5.343, 6.163], [1.609, 10.768, 6.142], [7.452, 4.978, 4.948]], "O": [[0.861, 3.677, 8.425], [0.128, 2.964, 3.219], [7.466, 4.538, 10.59], [8.285, 3.163, 5.829], [2.346, 1.541, 4.928], [4.924, 5.227, 1.342], [2.95, 6.554, 7.277], [7.158, 6.672, 3.45], [7.017, 9.461, 5.075], [8.13, 7.078, 0.779], [2.159, 8.525, 1.843], [8.357, 5.774, 8.448], [5.297, 9.239, 3.038], [2.968, 0.338, 1.588], [0.962, 8.72, 6.796], [3.613, 4.586, 9.505], [2.22, 9.612, 4.504], [6.351, 3.941, 8.163], [9.283, 5.708, 5.704], [5.26, 7.93, 0.47], [9.819, 8.442, 4.394], [8.03, 9.79, 2.05], [3.243, 10.211, 7.509], [4.1, 6.627, 4.21], [10.76, 0.373, 10.315], [2.386, 6.97, 10.16], [1.043, 1.219, 7.585], [8.793, 2.462, 1.236], [8.401, 1.393, 3.555], [10.075, 5.605, 2.643], [5.89, 9.457, 8.244], [5.671, 2.584, 10.502], [0.079, 8.71, 9.632], [1.068, 2.624, 0.643], [8.991, 8.404, 7.084], [5.653, 0.936, 5.06], [2.829, 9.633, 10.198], [3.321, 1.628, 9.741], [0.045, 3.663, 5.814], [3.846, 3.313, 6.965], [4.585, 8.578, 5.821], [3.678, 2.763, 2.667], [10.587, 0.175, 5.076], [8.17, 8.543, 9.523], [1.799, 5.211, 2.208], [8.837, 2.798, 8.641], [10.885, 6.254, 7.94], [6.352, 1.667, 2.182], [5.437, 4.212, 4.747], [0.292, 0.078, 2.176], [8.557, 0.256, 7.297], [2.662, 4.355, 4.886], [6.303, 6.519, 6.119], [5.354, 10.636, 0.281], [5.553, 1.277, 7.974], [8.092, 0.241, 10.453], [7.575, 4.023, 2.917], [10.609, 8.375, 1.561], [6.01, 6.354, 9.155], [10.904, 5.599, 10.715], [0.955, 6.818, 4.858]], "Si": [[7.036, 5.091, 9.117], [7.717, 2.475, 2.532]], "Sn": [[4.588, 2.962, 8.827], [10.434, 7.287, 6.217], [5.776, 7.825, 4.432]]}}, "structure_relaxed_by_dft": {"cubic_cell_side_angstrom": 10.899, "positions_angstrom": {"In": [[6.995, 7.764, 7.769], [6.96, 9.128, 0.208], [7.372, 1.999, 7.232], [1.721, 1.72, 2.588], [6.609, 10.778, 3.397], [6.92, 5.568, 1.5], [4.269, 2.429, 4.743], [1.09, 9.84, 0.393], [1.158, 1.89, 9.579], [3.732, 4.896, 3.016], [1.113, 6.791, 1.152], [4.358, 6.269, 10.513], [1.808, 2.924, 6.549], [9.59, 7.007, 9.843], [0.651, 4.92, 4.099], [1.723, 5.433, 8.893], [2.055, 8.495, 8.563], [9.921, 2.119, 4.836], [4.48, 1.653, 0.995], [9.373, 0.301, 1.228], [9.412, 10.192, 8.927], [7.691, 2.327, 10.29], [8.987, 7.559, 2.613], [5.202, 10.388, 6.495], [8.935, 9.947, 5.626], [0.631, 9.262, 3.362], [4.407, 10.657, 9.283], [3.984, 9.312, 1.409], [2.694, 7.812, 5.472], [10.636, 4.046, 1.306], [9.757, 4.355, 7.447], [4.309, 5.336, 6.184], [1.619, 10.754, 6.138], [7.442, 4.981, 4.932]], "O": [[0.846, 3.664, 8.415], [0.106, 2.976, 3.208], [7.446, 4.526, 10.574], [8.276, 3.17, 5.818], [2.346, 1.544, 4.927], [4.926, 5.207, 1.355], [2.943, 6.576, 7.316], [7.154, 6.68, 3.438], [7.012, 9.446, 5.065], [8.132, 7.07, 0.751], [2.148, 8.482, 1.869], [8.34, 5.77, 8.43], [5.276, 9.227, 3.046], [2.955, 0.326, 1.589], [0.951, 8.722, 6.778], [3.595, 4.573, 9.506], [2.259, 9.607, 4.5], [6.328, 3.938, 8.143], [9.277, 5.71, 5.668], [5.263, 7.903, 0.495], [9.822, 8.448, 4.367], [8.012, 9.756, 2.045], [3.236, 10.185, 7.499], [4.1, 6.62, 4.219], [10.743, 0.358, 10.297], [2.364, 6.943, 10.196], [1.029, 1.21, 7.577], [8.794, 2.451, 1.234], [8.392, 1.379, 3.556], [10.112, 5.672, 2.592], [5.876, 9.437, 8.257], [5.659, 2.578, 10.487], [0.093, 8.686, 9.582], [1.046, 2.622, 0.635], [8.976, 8.401, 7.055], [5.672, 0.938, 5.06], [2.833, 9.579, 10.185], [3.302, 1.619, 9.728], [0.046, 3.664, 5.802], [3.839, 3.31, 6.965], [4.593, 8.563, 5.838], [3.669, 2.752, 2.67], [10.595, 0.178, 5.064], [8.166, 8.538, 9.49], [1.819, 5.176, 2.212], [8.82, 2.792, 8.62], [10.87, 6.244, 7.917], [6.342, 1.679, 2.183], [5.431, 4.2, 4.74], [0.292, 0.086, 2.178], [8.544, 0.262, 7.268], [2.652, 4.369, 4.905], [6.302, 6.499, 6.114], [5.347, 10.619, 0.295], [5.537, 1.272, 7.956], [8.078, 0.234, 10.436], [7.603, 4.03, 2.911], [10.58, 8.4, 1.504], [5.983, 6.348, 9.141], [10.879, 5.559, 10.676], [0.965, 6.821, 4.84]], "Si": [[7.016, 5.088, 9.101], [7.718, 2.474, 2.532]], "Sn": [[4.571, 2.954, 8.822], [10.422, 7.284, 6.195], [5.772, 7.817, 4.433]]}}, "run_times": ["r²SCAN response to a field in our DFT code, 4 runs (97 to 100 atoms): 28 to 29 s each on one H100."]}